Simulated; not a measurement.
{"formula": "Sr2YRuO6", "space_group": "P2_1/c", "property": "lattice thermal conductivity", "of": {"temperature_K": 300}, "method": {"name": "the phonons' Boltzmann equation with three-phonon, four-phonon and isotope scattering but none by spins, and wave-like tunnelling between branches, on forces from r²SCAN", "program": "The DFT code, phono3py 4.13 and FourPhonon 1.3, with our own scripts for the force constants", "known_error": "In our test of r²SCAN near 300 K on 44 crystals that are bonded in three dimensions, it lay typically 13% above single crystals' measured values and 50% above polycrystals', and one in ten was off by a factor of 2. None of those was a metal or a magnet, or held hydrogen."}, "notes": ["The crystal is taken as perfectly ordered, and any mixing of its elements on one kind of site, as in a solid solution, would usually lower the conductivity, and greatly if their masses differ widely.", "The conductivity is a mean over directions, for the perfect lattice as it is at 0 K, whether or not that survives to this temperature.", "The force constants were fitted to the forces in 70 randomly displaced supercells, with Born charges found by perturbation theory with PBEsol+U, on the crystal as relaxed in that, with a U of 3.5 eV on Ru.", "The forces are those of the antiferromagnetic state that was calculated, at 0 K. Heat that the spins carry is left out, and so is their scattering of phonons. That scattering would lower the lattice's part, above all where the spins are disordered. In our test at 300 K, MnF₂, MnO and MnTe, and NiO and Fe₂O₃ with a U, came out at 0.7 to 1.4 times their measured conductivities, but Cr₂O₃ at 3.4 times.", "The strongest bonds set the cubic forces' share, which says little of a loosely held atom.", "The carriers' medians are weighted by the heat that each mode carries, and that of the free path needn't be the product of the other two. These medians follow whichever modes still carry the heat, so more scattering can raise them.", "Branches are counted from the lowest at each wavevector.", "The phonons' mesh has 405 wavevectors, and a listed mode's share of the heat is that of all its equivalent wavevectors together. The modes nearest Γ also stand for the longer waves that the mesh misses, so their shares, and those of the lowest frequencies, depend on the mesh.", "Tunnelling between branches is in the conductivity, and is left out of the shares of the heat and of the medians.", "The grains' walls are taken to scatter every phonon. The values by axis within one grain have the bulk crystal's tunnelling.", "An element's sites are numbered in the order in which the structure lists them.", "The heat capacity and the diffusivity too are the vibrations' alone.", "Wavevectors q are in the reciprocal axes of the conventional cell.", "The remaining notes are on the crystal's structure and ground state.", "r²SCAN can choose the wrong magnetic order, or give one to a crystal that really has none."], "caution": "The crystal's structure or ground state is in some doubt; see the notes after the results.", "values": {"conductivity_W_per_m_K": 3.1, "conductivity_by_axis_W_per_m_K": {"a": 2.9, "b": 3.0, "c": 3.2}, "principal_conductivities_W_per_m_K": [2.9, 3.0, 3.4], "isotopically_pure_conductivity_W_per_m_K": 3.1, "conductivity_in_100_nm_grains_W_per_m_K": 2.4, "conductivity_by_axis_within_one_100_nm_grain_W_per_m_K": {"a": 2.2, "b": 2.3, "c": 2.4}, "frequency_below_which_heat_is_carried_in_100_nm_grains_cm-1": {"50%": 69, "90%": 218}, "percent_of_heat_by_the_lowest_three_branches_in_100_nm_grains": 58, "lattice_thermal_diffusivity_mm2_per_s": 1.3, "isochoric_heat_capacity_MJ_per_m3_K": 2.46, "heat_carriers": {"median_free_path_nm": 24, "median_speed_km_per_s": 3.0, "median_lifetime_ps": 7.2, "percent_of_heat_capacity_that_carries_half_the_heat": 0.48}, "frequency_below_which_heat_is_carried_cm-1": {"50%": 61, "90%": 183}, "percent_of_heat_by_frequency_cm-1": {"0 to 50": 39, "50 to 100": 33, "100 to 150": 10, "150 to 200": 9, "200 to 250": 3, "250 to 300": 2, "over 300": 4}, "percent_of_heat_by_branch": {"1": 23, "2": 22, "3": 24, "4": 1, "5": 2, "6": 0, "7 to 60": 27}, "modes_that_carry_the_most_heat": [{"branch": 3, "at": "q = (0, 1/9, 0)", "equivalent_wavevectors": 2, "frequency_cm-1": 40, "speed_km_per_s": 6.0, "lifetime_ps": 21, "percent_of_heat": 3.4}, {"branch": 3, "at": "q = (1/9, 0, −1/5)", "equivalent_wavevectors": 2, "frequency_cm-1": 47, "speed_km_per_s": 6.2, "lifetime_ps": 18, "percent_of_heat": 3.4}, {"branch": 3, "at": "q = (0, 0, 1/5)", "equivalent_wavevectors": 2, "frequency_cm-1": 56, "speed_km_per_s": 6.4, "lifetime_ps": 14, "percent_of_heat": 3.2}, {"branch": 3, "at": "q = (1/9, 1/9, −1/5)", "equivalent_wavevectors": 4, "frequency_cm-1": 64, "speed_km_per_s": 6.0, "lifetime_ps": 9.9, "percent_of_heat": 3.0}, {"branch": 3, "at": "q = (0, 1/9, 1/5)", "equivalent_wavevectors": 4, "frequency_cm-1": 66, "speed_km_per_s": 5.9, "lifetime_ps": 9.7, "percent_of_heat": 2.9}, {"branch": 3, "at": "q = (1/9, 0, 0)", "equivalent_wavevectors": 2, "frequency_cm-1": 49, "speed_km_per_s": 5.9, "lifetime_ps": 15, "percent_of_heat": 2.8}, {"branch": 2, "at": "q = (0, 1/9, 0)", "equivalent_wavevectors": 2, "frequency_cm-1": 26, "speed_km_per_s": 3.9, "lifetime_ps": 37, "percent_of_heat": 2.5}, {"branch": 3, "at": "q = (1/9, 1/9, 0)", "equivalent_wavevectors": 4, "frequency_cm-1": 66, "speed_km_per_s": 6.0, "lifetime_ps": 7.2, "percent_of_heat": 2.2}], "heat_capacity_weighted_anharmonic_linewidth_percent_of_frequency": 2.7, "cubic_forces_at_classical_thermal_displacements_percent_of_harmonic": 15, "four_phonon_percent_of_heat_carrying_phonons_scattering": 10, "tunnelling_percent_of_conductivity": 13}, "structure": {"cell": {"a": 5.767, "b": 5.808, "c": 9.969, "beta": 124.98}, "sites": [["Sr", "4e", 0.2585, 0.0338, 0.7508], ["Y", "2a", 0, 0, 0], ["Ru", "2d", 0.5, 0, 0.5], ["O", "4e", 0.1944, 0.0176, 0.2667], ["O", "4e", 0.2694, 0.6999, 0.0375], ["O", "4e", 0.3425, 0.2302, 0.0394]], "relaxed_in": "r²SCAN", "starting_structure": "a calculated one from the Materials Project"}, "ground_state": {"method": "r²SCAN", "program": "dft", "energy_above_hull_meV_per_atom": 0, "magnetic_order": "antiferromagnetic"}, "notes_on_the_results": {"notes": ["The direction of the lowest principal value lies 9° from a.", "The conductivity would be 10% higher without four-phonon scattering, and 1% lower in the relaxation-time approximation.", "Our own correction for the longest sound waves, which phono3py's mesh samples poorly, gives 15% of the conductivity.", "Tunnelling isn't calculated again for the mean values without four-phonon scattering, with one isotope of each element and in grains, but is held at 0.41 W/(m K).", "By the fitted force constants, the lowest optical mode at Γ is 89 cm⁻¹, with 68% of its kinetic energy on Sr, 12% on O and 11% on Y; and the lowest mode of the waves that double the cell, at q = (1/2, 0, 0), is 61 cm⁻¹, with 54% of its kinetic energy on Sr, 28% on O (16% on O1) and 18% on Y.", "A separate calculation of its harmonic spectrum, by frozen waves, found no imaginary mode at its own wavevectors.", "The remaining notes are on the crystal's structure and ground state.", "Without a U, the gap in r²SCAN of a compound with moments on an open d shell can be several times too narrow.", "The ground state leaves out spin–orbit coupling, which is strong on Ru, and can change or remove the moments, and with them the order and any gap."]}, "run_times": {"this_property": ["Drawing of randomly displaced supercells: 2 s on 4 vCPUs (Intel Xeon).", "r²SCAN single point, 74 runs (spin-polarised): from 17 s (60 atoms, 6 k-points) to 99 s (100 atoms, 2×2×2 k-mesh) on 16 vCPUs, summing to 55 min.", "PBEsol+U single point (20 atoms, 36 k-points, spin-polarised): 26 s on 4 vCPUs (Intel Xeon).", "PBEsol+U single point (20 atoms, 150 k-points, spin-polarised): 24 s on 16 vCPUs (AMD EPYC).", "PBEsol+U relaxation (20 atoms, 36 k-points, spin-polarised, 5 steps): 13 s on 16 vCPUs (AMD EPYC).", "PBEsol+U single point with band energies, 2 runs (20 atoms, 150 k-points, spin-polarised): 27 s (bands at 29 k-points) and 35 s (bands at 147 k-points) on 16 vCPUs (AMD EPYC).", "PBEsol+U DFPT permittivity and Born charges with their ground state (20 atoms, 96 k-points, 384-point k-mesh for the field's response in a reduced basis, spin-polarised): 6.8 min on 32 vCPUs (AMD EPYC).", "phono3py and FourPhonon, phonon Boltzmann transport with three-phonon scattering and randomly sampled four-phonon processes, after a fit of force constants to given forces (20 atoms, 405 three-phonon q-points): 6.4 min on 16 vCPUs (Intel Xeon).", "Together these used 20 vCPU-hours."]}}